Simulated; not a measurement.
{"formula": "Mg3Pd2Zn9", "space_group": "Immm", "property": "plasma frequency and Fermi velocity", "method": {"name": "r²SCAN", "program": "The DFT code and BoltzTraP2 26.3.1", "known_error": "In our tests on 28 metals, its plasma frequencies missed the measured ones by 13% in the median and were mostly too high, most of all in the magnets Fe and FeSn, at 1.7 and 2.6 times the measured."}, "notes": ["BoltzTraP2 interpolated the bands from 1106 irreducible k-points. The sums over the Fermi surface are at 300 K, without spin–orbit coupling. The plasma frequency is Drude's, unscreened. All electrons are taken to have one mean free path λ, which isn't calculated. Correlations that make electrons heavier are left out."], "caution": "The crystal's structure or ground state is in some doubt; see the notes after the results.", "structure": {"cell": {"a": 4.265, "b": 8.562, "c": 12.384}, "sites": [["Mg", "2a", 0, 0, 0], ["Mg", "4i", 0, 0, 0.3066], ["Pd", "4h", 0, 0.1819, 0.5], ["Zn", "2d", 0.5, 0, 0.5], ["Zn", "8l", 0, 0.2697, 0.1235], ["Zn", "8l", 0, 0.3553, 0.3239]], "relaxed_in": "r²SCAN", "starting_structure": "a calculated one from the Alexandria database"}, "values": {"plasma_frequency_eV": 5.86, "rms_fermi_velocity_1e5_m_per_s": 8.03, "resistivity_times_mean_free_path_1e-16_ohm_m2": 12.6, "lowest_plasma_frequency_eV": 5.03, "highest_plasma_frequency_eV": 6.75, "resistivity_times_mean_free_path_along_best_axis_1e-16_ohm_m2": 10.1, "resistivity_times_mean_free_path_along_worst_axis_1e-16_ohm_m2": 16.1}, "ground_state": {"method": "r²SCAN", "program": "dft", "energy_above_hull_meV_per_atom": 116, "magnetic_order": "none"}, "notes_on_the_results": {"notes": ["The plasma frequency is 6.75 eV along a, 5.68 along c and 5.03 along b, with a root mean square of 5.86. On their own k-mesh, these sums have 0.33 states per eV and atom at the Fermi level.", "The resistivity times λ is 10.1 × 10⁻¹⁶ Ω m² along a, 13.1 along c and 16.1 along b, with a harmonic mean of 12.6.", "The remaining notes are on the crystal's structure and ground state.", "Started from a learned potential's guess instead, DFT relaxes the crystal into another form, with space group Immm and 15.78 Å³ per atom, which is 31 meV per atom lower, and which the energy above the hull doesn't count."]}, "run_times": {"this_property": ["r²SCAN single point with band energies, 7 runs (14 atoms, 288 k-points): from 11 s (bands at 64 k-points) to 66 s (bands at 1,106 k-points) on 16 vCPUs (Intel Xeon), summing to 4.8 min.", "BoltzTraP2, band interpolation and Boltzmann transport, 4 runs (14 atoms, 8 bands): from 12 s (64 irreducible k-points) to 15 s (1,106 irreducible k-points) on 4 vCPUs (AMD EPYC), summing to 56 s.", "Together these used 81 vCPU-minutes."]}}